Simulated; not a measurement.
{"formula": "Sr2NiSbO6", "space_group": "I4/m", "property": "electric field gradients and quadrupole couplings", "method": {"name": "r²SCAN+U (U = 2.4 eV on Ni)", "program": "our DFT code", "known_error": "In our tests on 74 crystals, none a known magnet or with a U, 83 quadrupole couplings lay typically 10% from the measured ones, but small ones can be far off, and in four salts with nearly degenerate d orbitals Fe's Mössbauer splittings were mostly 1.6 to 3 times too large."}, "notes": ["The gradients are for atoms at rest. Vzz is the tensor's principal value of largest size. A coupling is the size of eQVzz/h, for the isotope's tabulated quadrupole moment Q (Stone, IAEA, INDC(NDS)-0833, 2021). A site's number counts its element's sites in the structure's order.", "Spin–orbit coupling is left out, which can move the gradients at and beside Sb. In our tests it moved some heavy elements' by next to nothing, and Bi's in Bi₂Se₃ by over half.", "The gradient at Ni is less sure than the known error says. In our repeats of gradients over 0.3 × 10²¹ V/m² that passed our other checks, our DFT code's and VASP's sizes differed by over a quarter at 17 of 48 sites of Ni and 12 of 44 of Ir, against 4% of all others.", "The gradients are those of the magnetic state, whose order, uneven filling of the orbitals or slight distortion can give a site a gradient or an asymmetry that the structure's symmetry forbids. Where it makes a site's atoms differ, the largest is given. An NQR line leaves out the hyperfine field of that order, which would split it.", "The remaining notes are on the crystal's structure and ground state.", "In our tests on oxides, the gap in r²SCAN with a U missed measured ones by 0.5 eV on average, and was about as often too wide as too narrow.", "r²SCAN+U can choose the wrong magnetic order, or give one to a crystal that really has none."], "caution": "The crystal's structure or ground state is in some doubt; see the notes after the results.", "values": {"sites": {"Sr": {"Vzz_1e21_V_per_m2": -3.57, "asymmetry": 0.0, "isotope": "87Sr", "quadrupole_coupling_size_MHz": 26.3, "highest_NQR_line_MHz": 4.39}, "Ni": {"Vzz_1e21_V_per_m2": -1.5, "asymmetry": 0.0, "isotope": "61Ni", "quadrupole_coupling_size_MHz": 5.87, "highest_NQR_line_MHz": 2.93}, "Sb": {"Vzz_1e21_V_per_m2": -8.9, "asymmetry": 0.0, "Vzz_axis": "along c (towards a neighbouring O)", "isotope": "121Sb", "quadrupole_coupling_size_MHz": 117, "highest_NQR_line_MHz": 35.1}, "O1": {"Vzz_1e21_V_per_m2": 11.5, "asymmetry": 0.0, "isotope": "17O", "quadrupole_coupling_size_MHz": 7.11, "highest_NQR_line_MHz": 2.13}, "O2": {"Vzz_1e21_V_per_m2": 13.7, "asymmetry": 0.1, "isotope": "17O", "quadrupole_coupling_size_MHz": 8.5, "highest_NQR_line_MHz": 2.54}}}, "structure": {"cell": {"a": 5.434, "c": 8.236}, "sites": [["Sr", "4d", 0, 0.5, 0.25], ["Ni", "2a", 0, 0, 0], ["Sb", "2b", 0, 0, 0.5], ["O", "4e", 0, 0, 0.2621], ["O", "8h", 0.1995, 0.2904, 0]], "relaxed_in": "r²SCAN+U (U = 2.4 eV on Ni)", "starting_structure": "a calculated one from the Alexandria database"}, "ground_state": {"method": "r²SCAN+U", "program": "our DFT code", "energy_above_hull_meV_per_atom": 37, "magnetic_order": "ferromagnetic"}, "notes_on_the_results": {"notes": ["By Löwdin's projections, Sb's p orbital along the axis of Vzz holds 0.60 electrons, and the two across it 0.59 each on average. These counts move charge from anions to cations, so they compare only between sites with like neighbours, and to about 0.03 electron. In our tests an imbalance of under 0.2 electron followed the gradient poorly.", "The remaining notes are on the crystal's structure and ground state.", "The gap depends on the magnetic order: on the k-points of the final runs in r²SCAN+U, an order with opposed spins at +10.1 meV per Ni has a gap about 0.3 eV wider than the given order's.", "The electrons with a U may settle in several states, and this is the lowest that a search found in this cell."]}, "run_times": {"this_property": ["Our DFT code, r²SCAN+U single point with electric field gradients (10 atoms, 8×8×8 k-mesh, spin-polarised): 20 s on 16 vCPUs (AMD EPYC).", "Our DFT code, r²SCAN+U single point (10 atoms, 8×8×8 k-mesh, spin-polarised): 22 s on 16 vCPUs (AMD EPYC).", "Together these used 11 vCPU-minutes."]}}